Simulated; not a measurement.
{"formula": "Ca4Bi2Te", "space_group": "I-42d", "property": "infrared spectrum", "method": {"name": "r²SCAN+rVV10, from the harmonic vibrations at Γ and the Born charges, with the response to a field in r²SCAN", "program": "dft", "known_error": "In our tests of r²SCAN on 200 measured infrared and Raman lines of 41 crystals, half of the frequencies were within 1.6% and nine in ten within 7%, soft ones worst, but no intensity was compared with a measurement."}, "notes": ["By symmetry, the optical modes are 4A1 + 5B1, seen in Raman spectra alone; 5B2 + 10E, seen in both Raman and infrared spectra; and 5A2, seen in neither.", "Only a few kinds of bond are examined in naming a mode's motion, so it may also stretch others.", "The lines are at their harmonic, transverse frequencies. Stability away from Γ wasn't calculated. Intensities are areas, averaged over directions and for a mole of the formula as it's written. A relative one has the largest as 100, and is null where symmetry forbids the line. Brackets give the direction of the field that is absorbed. Only the main shares of the kinetic energy are given.", "The values leave out spin–orbit coupling.", "The remaining notes are on the crystal's structure and ground state.", "Without spin–orbit coupling, the gap in r²SCAN+rVV10 of a compound of Pb, Bi or Po can be far wider than the real one, as it is in PbTe and Bi₂Te₃.", "With spin–orbit coupling a gap in r²SCAN+rVV10 is usually too narrow, so it needn't be nearer the real one than the gap without."], "structure": {"cell": {"a": 9.551, "c": 9.551}, "sites": [["Ca", "16e", 0.0746, 0.1758, 0.3061], ["Bi", "8d", 0.369, 0.25, 0.125], ["Te", "4a", 0, 0, 0]], "relaxed_in": "r²SCAN+rVV10", "starting_structure": "a guess, made by putting other elements into another crystal's structure, and relaxing or resizing it with learned potentials"}, "values": {"infrared_active_lines": 15, "strongest_line_cm-1": 142, "its_intensity_km_per_mol": 877, "total_intensity_km_per_mol": 1977, "highest_polar_longitudinal_frequency_cm-1": 200, "lines": [{"frequency_cm-1": 62, "symmetry": "A2", "relative_intensity": null, "raman_active": false, "kinetic_energy": "Bi 78%, Ca 22%"}, {"frequency_cm-1": 62, "symmetry": "B2 (∥ c)", "relative_intensity": 2, "raman_active": true, "kinetic_energy": "Bi 70%, Te 19%"}, {"frequency_cm-1": 64, "symmetry": "E (⊥ c)", "relative_intensity": 0, "raman_active": true, "kinetic_energy": "Bi 69%, Te 17%"}, {"frequency_cm-1": 66, "symmetry": "B1", "relative_intensity": null, "raman_active": true, "kinetic_energy": "Bi 74%, Te 24%"}, {"frequency_cm-1": 67, "symmetry": "A1", "relative_intensity": null, "raman_active": true, "kinetic_energy": "Bi 100%"}, {"frequency_cm-1": 71, "symmetry": "E (⊥ c)", "relative_intensity": 0, "raman_active": true, "kinetic_energy": "Bi 55%, Te 25%, Ca 20%"}, {"frequency_cm-1": 72, "symmetry": "A2", "relative_intensity": null, "raman_active": false, "kinetic_energy": "Bi 87%"}, {"frequency_cm-1": 77, "symmetry": "B1", "relative_intensity": null, "raman_active": true, "kinetic_energy": "Te 75%, Bi 23%"}, {"frequency_cm-1": 79, "symmetry": "E (⊥ c)", "relative_intensity": 4, "raman_active": true, "kinetic_energy": "Bi 50%, Te 32%, Ca 18%"}, {"frequency_cm-1": 80, "symmetry": "B2 (∥ c)", "relative_intensity": 5, "raman_active": true, "kinetic_energy": "Te 59%, Bi 27%", "motion": "stretches Ca–Te"}, {"frequency_cm-1": 81, "symmetry": "E (⊥ c)", "relative_intensity": 1, "raman_active": true, "kinetic_energy": "Te 50%, Ca 26%, Bi 24%"}, {"frequency_cm-1": 121, "symmetry": "B2 (∥ c)", "relative_intensity": 1, "raman_active": true, "kinetic_energy": "Ca 82%", "motion": "stretches Ca–Bi"}, {"frequency_cm-1": 125, "symmetry": "E (⊥ c)", "relative_intensity": 8, "raman_active": true, "kinetic_energy": "Ca 66%, Te 29%", "motion": "stretches Ca–Te"}, {"frequency_cm-1": 130, "symmetry": "A2", "relative_intensity": null, "raman_active": false, "kinetic_energy": "Ca 81%, Bi 19%", "motion": "stretches Ca–Bi"}, {"frequency_cm-1": 130, "symmetry": "E (⊥ c)", "relative_intensity": 18, "raman_active": true, "kinetic_energy": "Ca 77%, Te 16%"}, {"frequency_cm-1": 130, "symmetry": "A1", "relative_intensity": null, "raman_active": true, "kinetic_energy": "Ca 100%", "motion": "stretches Ca–Bi and Ca–Te"}, {"frequency_cm-1": 142, "symmetry": "E (⊥ c)", "relative_intensity": 100, "raman_active": true, "kinetic_energy": "Ca 77%", "motion": "stretches Ca–Bi and Ca–Te"}, {"frequency_cm-1": 146, "symmetry": "B2 (∥ c)", "relative_intensity": 68, "raman_active": true, "kinetic_energy": "Ca 74%, Bi 25%", "motion": "stretches Ca–Bi"}, {"frequency_cm-1": 151, "symmetry": "E (⊥ c)", "relative_intensity": 15, "raman_active": true, "kinetic_energy": "Ca 85%", "motion": "stretches Ca–Bi"}, {"frequency_cm-1": 158, "symmetry": "B1", "relative_intensity": null, "raman_active": true, "kinetic_energy": "Ca 97%", "motion": "stretches Ca–Bi and Ca–Te"}, {"frequency_cm-1": 164, "symmetry": "B2 (∥ c)", "relative_intensity": 0, "raman_active": true, "kinetic_energy": "Ca 96%", "motion": "stretches Ca–Bi"}, {"frequency_cm-1": 165, "symmetry": "A2", "relative_intensity": null, "raman_active": false, "kinetic_energy": "Ca 86%", "motion": "stretches Ca–Bi"}, {"frequency_cm-1": 167, "symmetry": "E (⊥ c)", "relative_intensity": 2, "raman_active": true, "kinetic_energy": "Ca 95%", "motion": "stretches Ca–Bi"}, {"frequency_cm-1": 168, "symmetry": "B1", "relative_intensity": null, "raman_active": true, "kinetic_energy": "Ca 99%", "motion": "stretches Ca–Bi"}, {"frequency_cm-1": 182, "symmetry": "A1", "relative_intensity": null, "raman_active": true, "kinetic_energy": "Ca 100%", "motion": "stretches Ca–Bi"}, {"frequency_cm-1": 196, "symmetry": "A1", "relative_intensity": null, "raman_active": true, "kinetic_energy": "Ca 100%", "motion": "stretches Ca–Bi"}, {"frequency_cm-1": 196, "symmetry": "A2", "relative_intensity": null, "raman_active": false, "kinetic_energy": "Ca 99%", "motion": "stretches Ca–Te and Ca–Bi"}, {"frequency_cm-1": 198, "symmetry": "E (⊥ c)", "relative_intensity": 1, "raman_active": true, "kinetic_energy": "Ca 99%", "motion": "stretches Ca–Bi"}, {"frequency_cm-1": 209, "symmetry": "B1", "relative_intensity": null, "raman_active": true, "kinetic_energy": "Ca 100%", "motion": "stretches Ca–Bi"}]}, "ground_state": {"method": "r²SCAN+rVV10", "program": "dft", "energy_above_hull_meV_per_atom": 0, "magnetic_order": "none"}, "notes_on_the_results": {"notes": ["The Born charges, as means over directions and each element's atoms, are 2.26 for Ca, −3.07 for Bi and −2.92 for Te."]}, "run_times": {"this_property": ["r²SCAN+rVV10 finite-difference Γ-point phonons with their ground state (14 atoms, 32 k-points): 69 s on 16 vCPUs (AMD EPYC).", "r²SCAN DFPT permittivity and Born charges with their ground state (14 atoms, 32 k-points, further k-points of its own for the field's response): 18 s on 16 vCPUs (AMD EPYC).", "Together these used 23 vCPU-minutes."]}}